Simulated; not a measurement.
{"formula": "CrPO4", "space_group": "Cmcm", "property": "lattice thermal conductivity", "of": {"temperature_K": 600}, "method": {"name": "the phonons' Boltzmann equation with three-phonon, four-phonon and isotope scattering but none by spins, and wave-like tunnelling between branches, on forces from r²SCAN+U", "program": "The DFT code, phono3py 4.13 and FourPhonon 1.3, with our own scripts for the force constants", "known_error": "In our test of r²SCAN near 300 K on 44 crystals that are bonded in three dimensions, it lay typically 13% above single crystals' measured values and 50% above polycrystals', and one in ten was off by a factor of 2. None of those was a metal or a magnet, or held hydrogen."}, "notes": ["The crystal is taken as perfectly ordered, and any mixing of its elements on one kind of site, as in a solid solution, would usually lower the conductivity, and greatly if their masses differ widely.", "The conductivity is a mean over directions, for the perfect lattice as it is at 0 K, whether or not that survives to this temperature.", "The force constants were fitted to the forces in 118 randomly displaced supercells, with Born charges found by perturbation theory with PBEsol+U, on the crystal as relaxed in that, with a U of 2.8 eV on Cr.", "The forces are those of the antiferromagnetic state that was calculated, at 0 K. Heat that the spins carry is left out, and so is their scattering of phonons. That scattering would lower the lattice's part, above all where the spins are disordered. In our test at 300 K, MnF₂, MnO and MnTe, and NiO and Fe₂O₃ with a U, came out at 0.7 to 1.4 times their measured conductivities, but Cr₂O₃ at 3.4 times.", "The strongest bonds set the cubic forces' share, which says little of a loosely held atom.", "The carriers' medians are weighted by the heat that each mode carries, and that of the free path needn't be the product of the other two. These medians follow whichever modes still carry the heat, so more scattering can raise them.", "Branches are counted from the lowest at each wavevector.", "The phonons' mesh has 630 wavevectors, and a listed mode's share of the heat is that of all its equivalent wavevectors together. The modes nearest Γ also stand for the longer waves that the mesh misses, so their shares, and those of the lowest frequencies, depend on the mesh.", "Tunnelling between branches is in the conductivity, and is left out of the shares of the heat and of the medians.", "The grains' walls are taken to scatter every phonon. The values by axis within one grain have the bulk crystal's tunnelling.", "An element's sites are numbered in the order in which the structure lists them.", "The heat capacity and the diffusivity too are the vibrations' alone.", "Wavevectors q are in the reciprocal axes of the conventional cell.", "The remaining notes are on the crystal's structure and ground state.", "In our tests on oxides, the gap in r²SCAN with a U missed measured ones by 0.5 eV on average, and was about as often too wide as too narrow.", "r²SCAN+U can choose the wrong magnetic order, or give one to a crystal that really has none."], "values": {"conductivity_W_per_m_K": 15, "conductivity_by_axis_W_per_m_K": {"a": 18, "b": 13, "c": 13}, "isotopically_pure_conductivity_W_per_m_K": 15, "conductivity_in_100_nm_grains_W_per_m_K": 10, "conductivity_by_axis_within_one_100_nm_grain_W_per_m_K": {"a": 12, "b": 8.4, "c": 9.5}, "frequency_below_which_heat_is_carried_in_100_nm_grains_cm-1": {"50%": 144, "90%": 315}, "percent_of_heat_by_the_lowest_three_branches_in_100_nm_grains": 65, "lattice_thermal_diffusivity_mm2_per_s": 4.3, "isochoric_heat_capacity_MJ_per_m3_K": 3.44, "heat_carriers": {"median_free_path_nm": 30, "median_speed_km_per_s": 4.4, "median_lifetime_ps": 6.2, "percent_of_heat_capacity_that_carries_half_the_heat": 1.3}, "frequency_below_which_heat_is_carried_cm-1": {"50%": 114, "90%": 279}, "percent_of_heat_by_frequency_cm-1": {"0 to 50": 12, "50 to 100": 32, "100 to 150": 23, "150 to 200": 14, "200 to 250": 7, "250 to 300": 5, "300 to 350": 3, "over 350": 5}, "percent_of_heat_by_branch": {"1": 30, "2": 21, "3": 24, "4": 4, "5": 4, "6": 2, "7 to 36": 14}, "modes_that_carry_the_most_heat": [{"branch": 3, "at": "q = (1/9, 0, 0)", "equivalent_wavevectors": 2, "frequency_cm-1": 68, "speed_km_per_s": 9.4, "lifetime_ps": 25, "percent_of_heat": 2.6}, {"branch": 3, "at": "q = (0, 1/5, 0)", "equivalent_wavevectors": 2, "frequency_cm-1": 61, "speed_km_per_s": 7.1, "lifetime_ps": 33, "percent_of_heat": 2.5}, {"branch": 1, "at": "q = (1/9, 0, 1/7)", "equivalent_wavevectors": 4, "frequency_cm-1": 46, "speed_km_per_s": 4.3, "lifetime_ps": 57, "percent_of_heat": 2.4}, {"branch": 3, "at": "q = (1/9, 1/5, 0)", "equivalent_wavevectors": 4, "frequency_cm-1": 90, "speed_km_per_s": 8.3, "lifetime_ps": 14, "percent_of_heat": 2.4}, {"branch": 1, "at": "q = (1/9, 0, 0)", "equivalent_wavevectors": 2, "frequency_cm-1": 32, "speed_km_per_s": 4.5, "lifetime_ps": 86, "percent_of_heat": 2.0}, {"branch": 3, "at": "q = (0, 0, 1/7)", "equivalent_wavevectors": 2, "frequency_cm-1": 53, "speed_km_per_s": 6.7, "lifetime_ps": 32, "percent_of_heat": 1.9}, {"branch": 1, "at": "q = (1/9, 1/5, 1/7)", "equivalent_wavevectors": 8, "frequency_cm-1": 58, "speed_km_per_s": 4.5, "lifetime_ps": 22, "percent_of_heat": 1.8}, {"branch": 1, "at": "q = (1/9, 1/5, 0)", "equivalent_wavevectors": 4, "frequency_cm-1": 51, "speed_km_per_s": 4.6, "lifetime_ps": 34, "percent_of_heat": 1.7}], "heat_capacity_weighted_anharmonic_linewidth_percent_of_frequency": 1.6, "cubic_forces_at_classical_thermal_displacements_percent_of_harmonic": 17, "four_phonon_percent_of_heat_carrying_phonons_scattering": 6, "tunnelling_percent_of_conductivity": 3}, "structure": {"cell": {"a": 5.184, "b": 7.79, "c": 6.134}, "sites": [["Cr", "4a", 0, 0, 0], ["P", "4c", 0, 0.3496, 0.25], ["O", "8f", 0, 0.2459, 0.0429], ["O", "8g", 0.2454, 0.4697, 0.25]], "relaxed_in": "r²SCAN+U (U = 1 eV on Cr)", "starting_structure": "a calculated one from the Materials Project"}, "ground_state": {"method": "r²SCAN+U", "program": "dft", "energy_above_hull_meV_per_atom": 0, "magnetic_order": "antiferromagnetic"}, "notes_on_the_results": {"notes": ["The conductivity would be 7% higher without four-phonon scattering, and unchanged in the relaxation-time approximation.", "Our own correction for the longest sound waves, which phono3py's mesh samples poorly, gives 12% of the conductivity.", "Tunnelling isn't calculated again for the mean values without four-phonon scattering, with one isotope of each element and in grains, but is held at 0.43 W/(m K).", "By the fitted force constants, the lowest optical mode at Γ is 199 cm⁻¹, moving the atoms mostly along c, with 68% of its kinetic energy on O (65% on O1) and 32% on P; and the lowest mode of the waves that double the cell, at q = (1/2, 1/2, 0), is 132 cm⁻¹, moving the atoms mostly along b, with 42% of its kinetic energy on O (25% on O1 and 17% on O2), 39% on Cr and 19% on P.", "A separate calculation of its harmonic spectrum, by frozen waves, found no imaginary mode at its own wavevectors."]}, "run_times": {"this_property": ["Drawing of randomly displaced supercells: 1 s on 4 vCPUs (AMD EPYC).", "r²SCAN+U single point, 104 runs (spin-polarised): from 9 s (48 atoms, 6 k-points) to 24 s (60 atoms, 12 k-points) on 16 vCPUs (AMD EPYC), summing to 24 min.", "r²SCAN+U single point, 18 runs (36 atoms, spin-polarised): from 15 s (6 k-points) to 23 s (2×2×2 k-mesh) on 4 vCPUs (AMD EPYC), summing to 5.5 min.", "PBEsol+U single point, 2 runs (12 atoms, spin-polarised): 7 s (72 k-points) and 15 s (320 k-points) on 4 vCPUs (AMD EPYC).", "PBEsol+U relaxation (12 atoms, 72 k-points, spin-polarised, 6 steps): 15 s on 4 vCPUs (AMD EPYC).", "PBEsol+U single point with band energies, 3 runs (12 atoms, 320 k-points, spin-polarised): from 8 s (bands at 45 k-points) to 14 s (bands at 162 k-points) on 16 vCPUs (AMD EPYC), summing to 31 s.", "PBEsol+U DFPT permittivity and Born charges with their ground state (12 atoms, 144 k-points, spin-polarised): 2.1 min on 16 vCPUs (AMD EPYC).", "phono3py and FourPhonon, phonon Boltzmann transport with three-phonon scattering and randomly sampled four-phonon processes, after a fit of force constants to given forces (12 atoms, 630 three-phonon q-points): 3.5 min on 16 vCPUs (AMD EPYC).", "Together these used 8.6 vCPU-hours."]}}